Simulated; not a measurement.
{"formula": "Ba2ErRuO6", "space_group": "Fm-3m", "property": "Bader charges", "method": {"name": "r²SCAN, with Bader's analysis of the density", "program": "our DFT code", "known_error": "In our tests on ten compounds of lanthanides with 4f in the core, our DFT code's charge on the lanthanide was 0.03 to 0.08 e higher than VASP's, and no other element's differed by more."}, "notes": ["A Bader charge is not an oxidation state: in a salt it's usually smaller, and in an alloy it also counts how the atoms share the space.", "Our own script averages the atoms' charges, and gives any maximum of the density on a bond between two like atoms of a non-metal or metalloid to those atoms.", "The remaining notes are on the crystal's structure and ground state.", "Er is calculated as trivalent, with its 4f electrons held in the core, so their moment and levels are left out. Its PAW file is pslibrary's, regenerated with an added f projector that was set by agreement with VASP.", "r²SCAN can choose the wrong magnetic order, or give one to a crystal that really has none."], "caution": "The crystal's structure or ground state is in some doubt; see the notes after the results.", "structure": {"cell": {"a": 8.313}, "sites": [["Ba", "8c", 0.25, 0.25, 0.25], ["Er", "4a", 0, 0, 0], ["Ru", "4b", 0.5, 0.5, 0.5], ["O", "24e", 0.2645, 0, 0]], "relaxed_in": "r²SCAN", "starting_structure": "a calculated one from the Materials Project"}, "values": {"mean_charges_e": {"Ba": 1.58, "Er": 2.15, "Ru": 2.14, "O": -1.24}, "mean_basin_volumes_Å3": {"Ba": 22.2, "Er": 11.9, "Ru": 9.6, "O": 12.9}}, "ground_state": {"method": "r²SCAN", "program": "our DFT code", "energy_above_hull_meV_per_atom": 0, "magnetic_order_without_4f_moments": "antiferromagnetic"}, "notes_on_the_results": {"notes": ["The remaining notes are on the crystal's structure and ground state.", "Without a U, the gap in r²SCAN of a compound with moments on an open d shell can be several times too narrow.", "The ground state leaves out spin–orbit coupling, which is strong on Ru, and can change or remove the moments, and with them the order and any gap."]}, "run_times": {"this_property": ["Our DFT code, r²SCAN single point with Bader charges (20 atoms, 150 k-points, spin-polarised): 16 s on 16 vCPUs (AMD EPYC)."]}}